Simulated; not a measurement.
{"subject": "Diffusion of one Os adatom on Cu(100)", "series": ["Adatoms on Cu(100), in which the adatom changes", "Os adatoms on metals' fcc (100) faces, in which the substrate's metal changes"], "substrate": "The cell has Cu₈₀ and one adatom, in 10.07 × 10.07 Å at 90°, and is 22.6 Å high. It was cut from the fcc crystal (a = 3.561 Å in r²SCAN+rVV10), with close-packed rows along x, and its lowest 32 atoms are held. The clean slab was relaxed in each semilocal method, also from one random shake, which found nothing lower by over 0.02 eV. No other reconstruction was tried, whatever the real face does.", "method": {"r²SCAN+rVV10": "Plane-wave PAW in the DFT code, with a cutoff of 570 eV (the middle of a smooth one), 3 × 3 k-points centred on Γ, Gaussian smearing of 0.15 eV extrapolated to zero, and a dipole correction. Spin is collinear, with a free moment. Each site and saddle is converged to 0.03 eV/Å on DFT's own forces, and each saddle's DFT curvature along its path is negative or nearly zero, unless a doubt says otherwise. Forces had an SCF tolerance of 1e-6 eV an atom, which is looser than the default. Each energy had the default, and the program's search for lower electronic states.", "PBEsol": "Converged in the same way at its own lattice constant (+0.1%), with a cutoff of 420 eV. Its points began at r²SCAN+rVV10's, and it had no search of its own for other sites or paths.", "RPBE": "Converged in the same way at its own lattice constant (+3.2%), with a cutoff of 420 eV. Its points began at r²SCAN+rVV10's, and it had no search of its own for other sites or paths.", "search": "The learned potential PET-MAD-S v1.6.0 and then PET-OMat-S v1.0.0, corrected to this case's 19 r²SCAN+rVV10 points, proposed the structures. From 5 unlike places it found 1 site and traced 1 path between sites, and 2 exchanges with one surface atom, of which DFT followed the lowest if it came within about 0.6 eV of the hops. Every energy here is DFT's, but which sites a saddle joins, and the stability of each point in other directions, rest on that corrected potential.", "left_out": "The energies have no zero-point or thermal part, and no spin–orbit coupling. The cell is neutral, and the surface has no defects but those named."}, "known_errors": ["Against 87 measured barriers on flat faces, mostly of metals, r²SCAN+rVV10's median error is 26% (0.08 eV), more often too high than too low, which misses our mark of 20%. Between cases that share an adatom or a substrate and differ by over 0.1 eV, it has the right order in 169 of 186 pairs, with a mean error of 47% of the mean difference. The measurements have errors too, and those of different laboratories sometimes differ severalfold. On the 67 that all three have, the median errors are 25% in r²SCAN+rVV10, 26% in PBEsol and 19% in RPBE.", "Against 26 measured adsorption energies of metal atoms, nearly all on metals, r²SCAN+rVV10's median error is 26% (0.53 eV; always guessing the measured median gives 15%), and it binds too strongly in 21. That misses our mark of 10%.", "A harder search from other starts, begun on another potential, was made for 24 random cases of this sort. It changed none of 31 barriers by over 0.03 eV, and 2 more had a value in only one of the searches. Rearranged structures are only met by chance, and it met one over 0.1 eV below the usual search's lowest in 1 of those cases. In one its lowest site was 1.6 eV (20%) higher.", "In 15 random cases on flat metals, two more layers with a finer k-mesh and more vacuum changed barriers by a mean of 0.01 eV (2% of their mean size) and at most 0.03 eV, and adsorption energies by a mean of 0.04 eV (1% or less of their mean size) and at most 0.14 eV. In 1 case the larger cell gave no barrier. In one more the two cells' lowest sites were unlike structures, 2.8 eV apart.", "In 11 random cases on flat metals, a wider cell changed barriers by a mean of 0.01 eV (3% of their mean size) and at most 0.07 eV, and adsorption energies by a mean of 0.04 eV (1% of their mean size) and at most 0.11 eV. In one more the two cells' lowest sites were unlike structures, 1.1 eV apart."], "meanings": "An adsorption energy is from the clean slab and the free atom, and is negative where the atom binds. A barrier for hopping is the highest saddle on the lowest route that was found from the adatom's lowest site to a copy of it, less that site's energy. A structure counts as rearranged, and not as a site, if an atom of the slab has left its place, or if the adatom lies over 2 Å below where it would touch the slab from above (by covalent radii). In an exchange the adatom takes a surface atom's place, and that atom becomes the adatom. Its barrier also counts from the lowest site.", "energies_eV": {"barrier for hopping, in the easiest direction": {"r²SCAN+rVV10": 1.015, "PBEsol": 1.146, "RPBE": 1.002}, "barrier for exchange with a surface atom": {"r²SCAN+rVV10": 0.64, "PBEsol": 0.594, "RPBE": 0.494}, "adsorption energy": {"r²SCAN+rVV10": -4.541, "PBEsol": -5.145, "RPBE": -3.728}, "energy after an exchange, from the adatom's lowest site": {"r²SCAN+rVV10": -1.152}}, "agreement_between_methods": ["The barrier for hopping spans 0.144 eV among these 3 methods, or 14% of their mean size.", "The adsorption energy spans 1.417 eV among these 3 methods, or 32% of their mean size.", "Of the easiest hop and exchange, exchange is lower in r²SCAN+rVV10, PBEsol and RPBE.", "They agree on the sign of each energy that more than one of them gives."], "rates_per_second": {"about": "At 25, 100, 250 and 400 °C, for crossing one copy of that saddle from the site that its barrier counts from, by transition-state theory with no tunnelling or recrossing. Every method takes r²SCAN+rVV10's prefactors, which treat the adatom alone, on a held slab, as a quantum harmonic oscillator. The prefactors haven't been checked against measurements, and an error of 0.1 eV in a barrier changes a rate 49-fold at 25 °C and 5.6-fold at 400 °C.", "hopping, in the easiest direction": {"prefactor": "3.3e12, 3.3e12, 3.3e12, 3.3e12 (from vibrations of 3.1, 3.1 and 3.8 THz at the site, and 2.9 and 3.9 THz across the saddle)", "r²SCAN+rVV10": "2.3e-5, 6.4e-2, 5.5e2, 8.2e4", "PBEsol": "1.4e-7, 1.1e-3, 3.0e1, 8.6e3", "RPBE": "3.8e-5, 9.6e-2, 7.3e2, 1.0e5", "fastest_over_slowest": "2.7e2, 88, 24, 12"}, "exchange with a surface atom": {"prefactor": "3.3e12, 3.3e12, 3.3e12, 3.3e12 (assumed to be that for hopping in the easiest direction, so these rates may be tenfold off or more)", "r²SCAN+rVV10": "5.0e1, 7.5e3, 2.2e6, 5.3e7", "PBEsol": "3.0e2, 3.1e4, 6.2e6, 1.2e8", "RPBE": "1.5e4, 7.0e5, 5.7e7, 6.6e8", "fastest_over_slowest": "2.9e2, 94, 25, 12"}}, "routes_in_r²SCAN+rVV10": {"barrier for hopping, in the easiest direction": "Routes of this height span the whole plane. On the corrected potential one of them has 1 move, of 2.5 Å, and advances by (0.0, 2.5) Å.", "barrier for exchange with a surface atom": "On the corrected potential the Cu atom that is pushed out ends 3.6 Å from where the adatom was."}, "sites_and_saddles_in_r²SCAN+rVV10": {"lowest site": {"place": "a fourfold hollow", "nearest_neighbours_A": "4 Cu at 2.41", "height_over_the_clean_slab's_outermost_atom_A": 1.57, "most_displaced_atom_of_the_slab": "Cu, by 0.11 Å", "adatom's_Bader_charge_e": -0.23, "adatom's_Hirshfeld_moment_muB": 2.34, "cell's_moment_muB": 2.52, "change_in_the_work_function_eV": -0.06, "atoms_around_the_adatom_A": "Os 0.00 0.00 0.00; Cu -1.32 -1.32 -1.52; Cu -1.32 1.33 -1.52; Cu 1.33 -1.32 -1.51; Cu 1.33 1.33 -1.51; Cu 0.01 0.00 -3.27; Cu -2.50 0.00 -3.30; Cu 0.01 -2.51 -3.30; Cu 0.01 2.51 -3.30; Cu 2.51 0.00 -3.30"}, "saddle of the hop": {"energy_over_the_lowest_site_eV": 1.015, "place": "a bridge", "nearest_neighbours_A": "2 Cu at 2.33", "height_over_the_clean_slab's_outermost_atom_A": 1.73, "most_displaced_atom_of_the_slab": "Cu, by 0.20 Å", "adatom's_Bader_charge_e": -0.16, "adatom's_Hirshfeld_moment_muB": 2.73, "cell's_moment_muB": 2.71, "change_in_the_work_function_eV": -0.11, "adatom's_rough_share_of_the_motion_along_the_path": 0.91, "atoms_around_the_adatom_A": "Os 0.00 0.00 0.00; Cu 1.42 0.00 -1.85; Cu -1.42 0.00 -1.85; Cu 1.24 2.45 -1.63; Cu -1.24 -2.45 -1.63; Cu 1.24 -2.45 -1.63; Cu -1.24 2.45 -1.63; Cu 0.00 -1.27 -3.49; Cu 0.00 1.27 -3.49"}, "saddle of the exchange": {"energy_over_the_lowest_site_eV": 0.64, "nearest_neighbours_A": "2 Cu at 2.35, 1 Cu at 2.36, 1 Cu at 2.52, 1 Cu at 2.65", "height_over_the_clean_slab's_outermost_atom_A": 1.04, "most_displaced_atom_of_the_slab": "Cu, by 1.41 Å, with its neighbours 2 Cu at 2.27, 1 Os at 2.36, 1 Cu at 2.51, 1 Cu at 2.57 Å", "adatom's_Bader_charge_e": -0.22, "adatom's_Hirshfeld_moment_muB": 2.17, "cell's_moment_muB": 2.45, "change_in_the_work_function_eV": 0.07, "adatom's_rough_share_of_the_motion_along_the_path": 0.44, "atoms_around_the_adatom_A": "Os 0.00 0.00 0.00; Cu -1.04 1.85 -1.01; Cu 1.85 -1.04 -1.01; Cu -1.67 -1.67 -0.18; Cu 1.64 1.64 -0.97; Cu 0.32 0.32 -2.61; Cu -2.15 0.41 -2.73; Cu 0.41 -2.15 -2.73; Cu -0.75 -3.55 -1.06; Cu -3.55 -0.75 -1.06; Cu -2.08 -2.08 -2.68; Cu 1.71 -3.47 -1.05; Cu -3.47 1.71 -1.05; Cu 0.37 2.87 -2.78; Cu 2.87 0.37 -2.78"}, "end of the exchange": {"energy_over_the_lowest_site_eV": -1.152, "nearest_neighbours_A": "1 Cu at 2.42, 2 Cu at 2.51, 2 Cu at 2.54, 2 Cu at 2.55, 2 Cu at 2.58", "height_over_the_clean_slab's_outermost_atom_A": 0.06, "most_displaced_atom_of_the_slab": "Cu, by 2.45 Å, with its neighbours 1 Cu at 2.41, 2 Cu at 2.42, 1 Os at 2.42 Å", "place": "in the place of the atom that it pushed out", "adatom's_Bader_charge_e": -0.35, "adatom's_Hirshfeld_moment_muB": 0.9, "cell's_moment_muB": 1.26, "change_in_the_work_function_eV": -0.08, "atoms_around_the_adatom_A": "Os 0.00 0.00 0.00; Cu -1.29 -1.29 1.59; Cu 2.51 -0.02 -0.04; Cu -0.02 2.51 -0.04; Cu 1.25 -1.28 -1.80; Cu -1.28 1.25 -1.80; Cu 1.26 1.26 -1.82; Cu -1.28 -1.28 -1.79; Cu -2.58 0.00 0.00; Cu 0.00 -2.58 0.00; Cu 2.49 2.49 -0.05; Cu 2.50 -2.53 -0.04; Cu -2.53 2.50 -0.04; Cu -0.02 -0.02 -3.58; Cu -2.56 -2.56 -0.02"}}, "clean_surface": {"work_function_eV": {"r²SCAN+rVV10": 4.6, "PBEsol": 4.63, "RPBE": 4.31}, "top_layer's_d_band_centre_from_the_Fermi_level_eV": {"r²SCAN+rVV10": {"Cu": -2.51}}}, "free_atom": {"moment_muB": {"r²SCAN+rVV10": 4.0, "PBEsol": 4.0, "RPBE": 4.0}}, "run_times": ["r²SCAN+rVV10 relaxation of a bulk metal in the DFT code (1 atoms): 8 s on 8 vCPUs (AMD EPYC).", "r²SCAN+rVV10 relaxation of a clean slab (80 atoms): 375 s on 16 vCPUs (AMD EPYC).", "search for sites and paths on the learned potential PET-MAD-S v1.6.0 (81 atoms): 166 s on 8 vCPUs (AMD EPYC).", "r²SCAN+rVV10 single points that steer the search in the DFT code, 4 runs (81 atoms): 20 to 42 s each on one H100.", "search for sites and paths on the learned potential PET-OMat-S v1.0.0, corrected to the DFT points so far, 2 runs (81 atoms): 136 to 198 s each on 8 vCPUs (AMD EPYC, Intel Xeon).", "r²SCAN+rVV10 points that settle a minimum, and its search for lower states, in the DFT code, 2 runs (81 atoms): 51 to 79 s each on one H100.", "r²SCAN+rVV10 points that settle a saddle, and its search for lower states, in the DFT code, 2 runs (81 atoms): 56 to 72 s each on one H100.", "r²SCAN+rVV10 single point of a clean slab, with the search for lower states, in the DFT code (80 atoms): 904 s on 16 vCPUs (AMD EPYC).", "r²SCAN+rVV10 states of a free atom in the DFT code (1 atoms): 363 s on 8 vCPUs (AMD EPYC).", "r²SCAN+rVV10 single points for the adatom's vibrations in the DFT code, 2 runs (81 atoms): 42 to 46 s each on one H100.", "PBEsol relaxation of a bulk metal in the DFT code (1 atoms): 7 s on 8 vCPUs (AMD EPYC).", "PBEsol relaxation of a clean slab, 2 runs (80 atoms): 21 to 191 s each on 16 vCPUs (AMD EPYC).", "PBEsol single point of a clean slab, with the search for lower states, in the DFT code (80 atoms): 195 s on 16 vCPUs (AMD EPYC).", "PBEsol states of a free atom in the DFT code (1 atoms): 23 s on 8 vCPUs (AMD EPYC).", "PBEsol points that settle a minimum, and its search for lower states, in the DFT code (81 atoms): 35 s on one H100.", "PBEsol points that settle a saddle, and its search for lower states, in the DFT code, 2 runs (81 atoms): 36 to 42 s each on one H100.", "RPBE relaxation of a bulk metal in the DFT code (1 atoms): 6 s on 8 vCPUs (AMD EPYC).", "RPBE relaxation of a clean slab, 2 runs (80 atoms): 19 to 221 s each on 16 vCPUs (AMD EPYC).", "RPBE single point of a clean slab, with the search for lower states, in the DFT code (80 atoms): 235 s on 16 vCPUs (AMD EPYC).", "RPBE states of a free atom in the DFT code (1 atoms): 55 s on 8 vCPUs (AMD EPYC).", "RPBE points that settle a minimum, and its search for lower states, in the DFT code (81 atoms): 40 s on one H100.", "RPBE points that settle a saddle, and its search for lower states, in the DFT code, 2 runs (81 atoms): 36 to 38 s each on one H100."]}